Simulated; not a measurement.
{"formula": "GeV2O6", "space_group": "P-1", "property": "magnetic ground state among collinear orders", "method": {"name": "r²SCAN+U (U = 1 eV on V)", "program": "dft", "known_error": "On oxides and halides with a U in our tests, it told rightly whether a magnet has a net moment or is an antiferromagnet in 158 of 184, missed measured ordered moments by 0.3 μB on average, and gave an order to 10 of 11 that really have none."}, "notes": ["The moments are spins alone, and a site's is that within a sphere whose radius is about 0.4 of its atom's shortest bond.", "A label such as O1 counts that element's sites, in the structure's order.", "A U can give moments to a compound with one d electron that really has none, as it does the metal SrVO₃, and VO₂, whose ions really pair."], "caution": "Some of these results are doubtful; see the notes after them.", "values": {"magnetic_order": "ferromagnetic", "kind_of_order_is_decided_in_this_method": false, "net_moment_μB_per_formula_unit": 2.0, "magnetisation_T": 0.25, "site_moments_μB": {"V": 0.8, "O1": -0.05}, "list_of_orders": [{"order": "parallel spins", "energy_meV_per_magnetic_atom": 0}, {"order": "spins opposed in none of the V–V pairs at 2.87 Å, none at 2.99 Å, none at 4.40 Å and all at 4.64 Å", "energy_meV_per_magnetic_atom": 0.0}, {"order": "spins opposed in none of the V–V pairs at 2.87 Å, none at 2.99 Å, all at 4.40 Å and none at 4.64 Å", "energy_meV_per_magnetic_atom": 0.5}, {"order": "spins opposed in none of the V–V pairs at 2.87 Å, none at 2.99 Å, all at 4.40 Å and all at 4.64 Å", "energy_meV_per_magnetic_atom": 1.4}, {"order": "spins opposed in all of the V–V pairs at 2.87 Å, half at 2.99 Å, none at 4.40 Å and all at 4.64 Å", "energy_meV_per_magnetic_atom": 15.4}]}, "structure": {"cell": {"a": 2.872, "b": 4.644, "c": 7.082, "alpha": 87, "beta": 80.5, "gamma": 88.59}, "sites": [["Ge", "1a", 0, 0, 0], ["V", "2i", 0.327, 0.4679, 0.3147], ["O", "2i", 0.0678, 0.3112, 0.8108], ["O", "2i", 0.2268, 0.7052, 0.5499], ["O", "2i", 0.4414, 0.1736, 0.1258]], "relaxed_in": "r²SCAN+U (U = 1 eV on V)", "starting_structure": "a calculated one from the Alexandria database"}, "ground_state": {"method": "r²SCAN+U", "program": "dft", "energy_above_hull_meV_per_atom": 58}, "notes_on_the_results": {"notes": ["By their coarse meshes of k-points, the list's energies can be several meV off.", "The magnetic order is undecided, since the lowest states are too close to rank with confidence. One of them has opposed spins and no net moment, and the values are for another.", "This is the lowest state found from 18 collinear starts. The list's distances and energies, per V, are from rougher runs with fewer k-points, on the structure relaxed from parallel spins. With the full k-points, and relaxed only where that promised a gain, the best other state lies within 0.1 meV per V of it. The gap depends on the order: in r²SCAN+U and on the same k-points, another state, with opposed spins and no net moment, has a gap that is 0.18 eV wider. In the rougher runs, an opposed order at +1.4 meV per V has a gap in r²SCAN+U that is 0.27 eV wider than parallel spins'. The list leaves out further states, from +8.9 up.", "The electrons with a U may settle in several states, and this is the lowest that a search found in this cell."]}}